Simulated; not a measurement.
{"formula": "Sr3Sb2O", "space_group": "Pbam", "property": "electric field gradients and quadrupole couplings", "method": {"name": "r²SCAN+rVV10", "program": "dft", "known_error": "In our tests on 74 crystals, 83 quadrupole couplings of various elements lay typically 10% from the measured ones, and within 25% four times in five, though small ones can be far off."}, "notes": ["The gradients are for atoms at rest. Vzz is the tensor's principal value of largest size. A coupling is the size of eQVzz/h, for the isotope's tabulated quadrupole moment Q (Stone, IAEA, INDC(NDS)-0833, 2021). A site's number counts its element's sites in the structure's order.", "Spin–orbit coupling is left out, which can move the gradients at and beside Sb. In our tests it moved some heavy elements' by next to nothing, and Bi's in Bi₂Se₃ by over half."], "caution": "Some of these results are doubtful; see the notes after them.", "structure": {"cell": {"a": 11.822, "b": 12.132, "c": 4.838}, "sites": [["Sr", "4g", 0.029, 0.1732, 0], ["Sr", "4g", 0.1811, 0.5198, 0], ["Sr", "4h", 0.2463, 0.7375, 0.5], ["Sb", "4h", 0.0094, 0.3824, 0.5], ["Sb", "4h", 0.1175, 0.9746, 0.5], ["O", "4g", 0.2291, 0.1959, 0]], "relaxed_in": "r²SCAN+rVV10", "starting_structure": "a guess, made by putting other elements into another crystal's structure, and relaxing or resizing it with learned potentials"}, "values": {"sites": {"Sr1": {"Vzz_1e21_V_per_m2": -8.5, "asymmetry": 0.11, "isotope": "87Sr", "quadrupole_coupling_size_MHz": 62.7, "highest_NQR_line_MHz": 10.4}, "Sr2": {"Vzz_1e21_V_per_m2": -7.76, "asymmetry": 0.12, "isotope": "87Sr", "quadrupole_coupling_size_MHz": 57.2, "highest_NQR_line_MHz": 9.53}, "Sr3": {"Vzz_1e21_V_per_m2": -12.2, "asymmetry": 0.1, "isotope": "87Sr", "quadrupole_coupling_size_MHz": 90.1, "highest_NQR_line_MHz": 15.0}, "Sb1": {"Vzz_1e21_V_per_m2": 47.5, "asymmetry": 0.01, "Vzz_axis": "along b (towards a neighbouring Sb)", "isotope": "121Sb", "quadrupole_coupling_size_MHz": 624, "highest_NQR_line_MHz": 187}, "Sb2": {"Vzz_1e21_V_per_m2": 46.4, "asymmetry": 0.08, "Vzz_axis": "towards a neighbouring Sb", "isotope": "121Sb", "quadrupole_coupling_size_MHz": 609, "highest_NQR_line_MHz": 182}, "O": {"Vzz_1e21_V_per_m2": 1.05, "asymmetry": 1.0, "isotope": "17O", "quadrupole_coupling_size_MHz": 0.651, "highest_NQR_line_MHz": 0.172}}}, "ground_state": {"method": "r²SCAN+rVV10", "program": "dft", "energy_above_hull_meV_per_atom": 45, "magnetic_order": "none"}, "notes_on_the_results": {"notes": ["By Löwdin's projections, Sb1's p orbital along the axis of Vzz holds 0.93 electrons, and the two across it 1.43 each on average; Sb2's p orbital along the axis of Vzz holds 0.93 electrons, and the two across it 1.42 each on average. These counts move charge from anions to cations, so they compare only between sites with like neighbours, and to about 0.03 electron. In our tests such counts followed large changes of a gradient, but not always those of about 10%.", "Where the asymmetry is near 1, Vzz's sign and axis say little.", "The remaining notes are on the crystal's structure and ground state.", "In r²SCAN+rVV10, a gap as narrow as this crystal's is often half the real one, or less."]}, "run_times": {"this_property": ["r²SCAN+rVV10 single point with electric field gradients (24 atoms, 72 k-points): 30 s on 16 vCPUs (Intel Xeon).", "r²SCAN+rVV10 single point (24 atoms, 72 k-points): 33 s on 16 vCPUs (Intel Xeon).", "Together these used 17 vCPU-minutes."]}}